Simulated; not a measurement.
{"film": "amorphous InGaZnO₄", "defect": "two H in an oxygen vacancy", "method": "Plane-wave PAW DFT in VASP 6.6.1, with the potentials In_d, Ga_d_GW, Zn, O and H, at 450 eV, in a periodic amorphous cell of about 72 metal atoms, made self-consistent at the one k-point (¼, ¼, ¼). Each run begins with a rough one in PBEsol, which in a charged cell gives a BRMIX warning, as it starts from neutral atoms. Every run is a single point at a structure that r²SCAN relaxed in our DFT code, in a cell that a learned potential had quenched. A defect's structure is a minimum from a search about one site. It needn't be the lowest there, nor its charge the stable one. The cell has one defect for about 100 O, and a uniform background cancels any charge. Its O are matched to the perfect film's by the least movement, which also names any vacant site, and a distance from the defect is from the nearest of that site and its H. r²SCAN and LAK are meta-GGAs, and HSE06 is a screened hybrid. A quadrupole coupling, as NMR sees it, is C_Q = eQV_zz/h, where V_zz is the largest principal value in size of the electric field gradient at the nucleus, with the atoms at rest and no spin. η is that tensor's asymmetry, from 0 to 1, and near 1 the sign of C_Q means little. Q is 2.85783 for ²H, −25.58 for ¹⁷O, 772 for ¹¹⁵In, 107 for ⁷¹Ga and 122 for ⁶⁷Zn, in mb (Pyykkö, Mol. Phys. 116, 1328, 2018), the last good to 8%. The cores are frozen, so their polarisation is left out. The atoms described are any H, any hydroxyl's O, the nearest metal to any H on metal and, where electrons are trapped, the nearby metal or pair of metals whose spheres gain most s electrons in r²SCAN. Beside an H, those must also match the metals that hold the electrons in our DFT code. If that leaves no O or no metal, the most changed one is added, which is that within 4 Å whose 1s level the defect moves most, up or down. In, Ga and Zn count as bonded to O within 2.65, 2.35 and 2.5 Å, and to H within 2.45, 2.2 and 2.25, and H to O within 1.3.", "film's_making": "The film is modelled by 8 cubic, periodic and stoichiometric cells of 168 atoms, with no surface and no hydrogen of their own. A learned potential cooled each from a melt, at 10 K/ps from 1,900 to 700 K, at no pressure. r²SCAN relaxed the cells to zero pressure, though a cube keeps a shear stress of about 1 GPa, and aged them: it put a vacancy (neutral, and +2) or a proton at each O, or a hydride beside each metal atom, relaxed, undid that and relaxed again, and kept any form that was over 0.04 eV lower with no O–O or metal–metal bond. A wider search can still find lower ones. A sputtered or ALD film isn't made so, and its structure may differ.", "known_errors": "Against PySCF's r²SCAN with all electrons in 11 small molecules, the gradients at In, Ga and Zn were on average 10 to 12% too small with the usual potentials, and 2 to 4% with semicore ones, which free the next s and p shells. With either they were about 4% too small at O, and 3% too large at H. In four cells of amorphous InGaZnO₄, semicore potentials raised In's by 10%, Ga's by 9% and Zn's by 4%. No value here is corrected for that. In five defects' cells with the usual potentials, a cutoff of 600 eV or four k-points moved an element's in r²SCAN by under 1% on average. No larger cell was tried, and no second code has repeated a film.", "lab_check": "Against seven measured couplings of Zn, Ga and O in crystalline oxides and hydroxides, r²SCAN's median miss was 20%, which misses our bar of 15%, LAK's 20% and HSE06's 18%. r²SCAN's were 20 to 26% too small at three Ga, 43% at the one Zn, and up to 17% too large at three O. With semicore potentials, which we tried afterwards, its median miss was 18%. We found none at In or H, or in a film.", "series": "Quadrupole couplings: pairs of H in oxygen vacancies in amorphous InGaZnO₄", "cell": {"name": "cell 6, site 132", "atoms_with_no_defect": "In24 Ga24 Zn24 O96", "side_Å": 12.75, "film's_density_g/cm³": 5.84}, "charge": "0", "hydrogen_is": "two H on metals", "metals_about_the_vacant_site_in_the_perfect_film": "GaZn3", "atoms_within_4_Å_of_the_defect_or_described_below,_by_their_numbers_in_this_cell,_xyz_in_Å": "the vacant site: 0.44 -0.04 -0.01; H 167: 0.00 0.00 0.00; H 168: 2.05 -0.14 -1.22; Zn 71: -1.24 -0.98 -0.17; Zn 63: 0.49 0.45 -1.63; Zn 70: 3.15 0.81 -2.15; In 20: 2.06 -1.96 -2.92; Zn 55: 2.10 -1.75 0.87; O 153: 3.95 -0.97 -2.71; O 81: 1.59 2.26 -2.14; O 132: 0.25 -1.00 -2.94; O 137: 3.79 -0.65 0.70; O 93: 1.89 -2.82 -0.79; O 76: 3.83 1.95 -0.67; O 112: -0.81 1.03 2.51; Ga 45: -0.86 2.42 1.26; O 75: -2.27 1.78 0.26; O 117: -1.07 1.64 -2.23; O 98: 1.11 -1.54 2.50; O 86: 2.14 1.32 2.11; Ga 34: 3.59 1.21 1.02; O 134: -1.08 -2.76 -1.07; O 125: -2.84 -0.54 -1.28; O 72: -2.37 -1.66 1.33; In 19: -0.97 -1.16 2.82; In 23: 5.12 -1.07 -0.94; O 150: 0.44 3.25 0.33; Ga 41: -2.70 1.30 -1.44; O 82: 3.75 1.52 -3.94; Ga 46: 2.73 3.45 -1.18; Zn 67: 1.87 2.36 -4.11; In 22: -1.74 -1.81 -2.99; Zn 54: 2.19 -0.14 3.49; Ga 39: 0.37 -3.99 -0.56", "nuclei": [{"nucleus": "²H of atom 167", "is": "an H on metal", "neighbours_(and_how_many_O_each_metal_has)": "Zn at 1.59 Å (3 O), Zn at 1.77 Å (3 O); nearest O at 2.84 and 2.90 Å", "C_Q_MHz": {"r²SCAN": 0.052, "LAK": 0.053, "HSE06": 0.053}, "η": {"r²SCAN": 0.64, "LAK": 0.64, "HSE06": 0.66}}, {"nucleus": "²H of atom 168", "is": "an H on metal", "neighbours_(and_how_many_O_each_metal_has)": "Zn at 1.72 Å (3 O), Zn at 1.72 Å (4 O); nearest O at 2.55 and 2.61 Å", "C_Q_MHz": {"r²SCAN": -0.032, "LAK": -0.033, "HSE06": -0.033}, "η": {"r²SCAN": 0.99, "LAK": 0.99, "HSE06": 0.99}}, {"nucleus": "¹⁷O of atom 86", "is": "the most changed O within 4 Å", "neighbours_(and_how_many_O_each_metal_has)": "Ga at 1.82 Å (4 O), Zn at 1.92 Å (4 O), Zn at 2.01 Å (4 O)", "from_the_defect_Å": 3.04, "in_the_perfect_film": "Ga at 1.87 Å (4 O), Zn at 1.96 Å (4 O), Zn at 2.14 Å (4 O), Ga at 2.24 Å (5 O)", "moved_from_there_Å": 0.16, "in_the_perfect_film_in_r²SCAN": {"C_Q_MHz": -2.93, "η": 0.28}, "C_Q_MHz": {"r²SCAN": 4.89, "LAK": 4.65, "HSE06": 4.97}, "η": {"r²SCAN": 0.81, "LAK": 0.82, "HSE06": 0.83}}, {"nucleus": "⁶⁷Zn of atom 71", "is": "the nearest metal to an H on metal", "neighbours": "O at 1.99, 1.99 and 2.00 Å; H at 1.59 Å; nearest metal Zn at 2.69 Å", "from_the_defect_Å": 1.59, "in_the_perfect_film": "O at 1.94, 1.99, 1.99 and 1.99 Å; nearest metal Zn at 2.93 Å", "moved_from_there_Å": 0.07, "in_the_perfect_film_in_r²SCAN": {"C_Q_MHz": -13.8, "η": 0.31}, "C_Q_MHz": {"r²SCAN": -19.5, "LAK": -20.0, "HSE06": -20.7}, "η": {"r²SCAN": 0.29, "LAK": 0.29, "HSE06": 0.25}}, {"nucleus": "⁶⁷Zn of atom 63", "is": "the nearest metal to an H on metal", "neighbours": "O at 1.97, 2.05 and 2.18 Å; H at 1.72 and 1.77 Å; nearest metal Zn at 2.69 Å", "from_the_defect_Å": 1.7, "in_the_perfect_film": "O at 1.89, 1.95, 1.99 and 1.99 Å; nearest metal Zn at 2.93 Å", "moved_from_there_Å": 0.27, "in_the_perfect_film_in_r²SCAN": {"C_Q_MHz": -18.0, "η": 0.83}, "C_Q_MHz": {"r²SCAN": 11.0, "LAK": -11.3, "HSE06": 11.2}, "η": {"r²SCAN": 0.95, "LAK": 0.98, "HSE06": 0.98}}], "other_atoms_within_4_Å": {"columns": "the atom (and its neighbours), its distance from the defect in Å, C_Q in MHz in the perfect film in r²SCAN, the same here in r²SCAN, LAK and HSE06, and η here in r²SCAN", "rows": ["Zn 70 (4 O and 1 H, was 4 O) 1.72 28.9 21.9 22.4 22.1 0.15", "In 20 (5 O) 2.49 229 246 245 262 0.52", "Zn 55 (4 O) 2.54 -14.6 25.0 25.7 25.5 0.83", "O 153 (In2Zn2, was In2Zn) 2.55 -4.02 -3.80 -3.64 -4.05 0.51", "O 81 (InGaZn3) 2.61 -2.76 2.28 -2.22 -2.32 0.99", "O 132 (In2Zn) 2.64 5.69 5.02 4.70 5.20 0.60", "O 137 (InGaZn2) 2.64 2.22 -1.91 -1.84 -2.00 0.93", "O 93 (In2GaZn) 2.72 1.91 2.30 2.24 2.30 0.57", "O 76 (Ga2Zn) 2.80 3.73 3.30 3.13 3.41 0.72", "O 112 (InGa2) 2.84 5.72 5.74 5.46 5.95 0.77", "Ga 45 (4 O, was 5 O) 2.86 -21.9 -24.2 -24.3 -25.3 0.80", "O 75 (Ga2Zn) 2.90 4.79 4.77 4.46 4.94 0.91", "O 117 (In2GaZn) 2.97 1.40 -1.55 -1.51 -1.58 0.12", "O 98 (InZn3) 3.00 -1.27 -2.06 -1.92 -2.19 0.43", "Ga 34 (4 O) 3.04 16.5 -18.0 -17.9 -18.8 0.99", "O 134 (In2GaZn) 3.15 -3.03 -2.98 -2.85 -3.10 0.42", "O 125 (In2GaZn) 3.16 2.77 2.83 2.67 2.95 0.25", "O 72 (In3Zn) 3.18 -2.98 -3.19 -2.98 -3.40 0.29", "In 19 (5 O) 3.20 -109 -90 -90 -95 0.87", "In 23 (5 O) 3.22 -209 -188 -186 -198 0.75", "O 150 (In2Ga, was In2Ga2) 3.30 -3.30 4.48 4.22 4.67 0.75", "Ga 41 (4 O) 3.33 12.6 -8.7 -8.6 -9.0 0.96", "O 82 (GaZn3) 3.60 -2.71 -2.53 -2.38 -2.68 0.79", "Ga 46 (5 O, was 6 O) 3.65 11.7 15.0 15.1 15.4 0.67", "Zn 67 (5 O) 3.82 -19.7 -13.9 -14.2 -14.5 0.59", "In 22 (6 O) 3.90 -153 143 140 151 0.74", "Zn 54 (4 O) 3.91 20.3 -12.5 -12.6 -12.9 0.85", "Ga 39 (5 O) 3.99 11.1 11.2 11.3 11.7 0.80"]}, "run_times": ["r²SCAN ground state, with core levels and field gradients, in VASP, 2 runs (168 to 169 atoms): 497 to 660 s each on 16 vCPUs (AMD EPYC, Intel Xeon).", "LAK ground state, with core levels and field gradients, in VASP (169 atoms): 1,090 s on 16 vCPUs (AMD EPYC).", "HSE06 ground state, with core levels and field gradients, in VASP (169 atoms): 3,977 s on 16 vCPUs (AMD EPYC)."]}